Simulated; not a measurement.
{"formula": "C5H4MgN2O5", "space_group": "P2_1", "property": "Pockels effect", "method": {"name": "r²SCAN perturbation theory for χ⁽²⁾, the Raman tensors and the Born charges, and r²SCAN+rVV10 finite displacements for the vibrations at Γ, in a clamped cell at 0 K and at low optical frequency", "program": "The DFT code, with our own scripts for combining those by Veithen, Gonze and Ghosez's formula", "known_error": "In our tests on ten bulk crystals with gaps over 1.5 eV in r²SCAN, a main entry was typically 16% from the measured one and 0.6 to 1.3 times it, but three or four times off against films of AlN and GaN, and other entries were rougher."}, "notes": ["r is in Voigt's notation, with x along a, y along b and z normal to both. Symmetry gives the entries that aren't listed, and all change sign in the inverted crystal.", "Each largest value is over all polarisations of the light and directions of the field. The field's sense, which isn't given, is the one that makes r positive, and its parts' signs follow that.", "A field E changes the refractive index n by −n³rE/2.", "The groups that contain hydrogen are held in one orientation here. In a real crystal such groups often turn or are disordered, which can average their share of the effect away.", "The electrons' and the ions' parts are given for the six largest entries only.", "The remaining notes are on the crystal's structure and ground state.", "The gap in r²SCAN+rVV10 is typically 20 to 30% too narrow, by our tests."], "structure": {"cell": {"a": 7.001, "b": 7.41, "c": 7.285, "beta": 118.68}, "sites": [["Mg", "2a", 0.21, 0.0005, 0.3425], ["C", "2a", 0.0596, 0.6748, 0.058], ["C", "2a", 0.1274, 0.2858, 0.6001], ["C", "2a", 0.1581, 0.1817, 0.9588], ["C", "2a", 0.2343, 0.2272, 0.8213], ["C", "2a", 0.5046, 0.1403, 0.1237], ["O", "2a", 0.0423, 0.8784, 0.4714], ["O", "2a", 0.0755, 0.5901, 0.9172], ["O", "2a", 0.2218, 0.2389, 0.4959], ["O", "2a", 0.2211, 0.7524, 0.2102], ["O", "2a", 0.4805, 0.4618, 0.4262], ["N", "2a", 0.3282, 0.1251, 0.1444], ["N", "2a", 0.454, 0.1976, 0.9305], ["H", "2a", 0.3299, 0.6165, 0.7572], ["H", "2a", 0.3782, 0.3796, 0.4396], ["H", "2a", 0.3976, 0.5701, 0.3582], ["H", "2a", 0.4363, 0.7191, 0.1228]], "relaxed_in": "r²SCAN+rVV10", "starting_structure": "a measured one from the Crystallography Open Database"}, "values": {"largest_r_pm_per_V": 2.23, "largest_n3r_pm_per_V": 9.87, "largest_n3r_over_the_permittivity_along_the_field_pm_per_V": 2.34, "of_the_largest_r": {"light_polarised": "at θ = 60° from z and φ = 130° from x", "field": "at θ = 40° from z and φ = 116° from x", "electrons_part_pm_per_V": 1.05, "ions_part_pm_per_V": 1.18, "clamped_permittivity_along_the_field": 4.42, "vibrations_that_give_most": [{"frequency_cm-1": 221, "part_pm_per_V": 0.34, "kinetic_energy": "39% on N, 28% on O and 24% on C"}]}, "of_the_largest_n3r": {"light_polarised": "at θ = 55° from z and φ = 140° from x", "field": "at θ = 44° from z and φ = 112° from x", "refractive_index": 1.664, "r_pm_per_V": 2.14, "electrons_part_pm_per_V": 0.97, "ions_part_pm_per_V": 1.17, "vibrations_that_give_most": [{"frequency_cm-1": 221, "part_pm_per_V": 0.28, "kinetic_energy": "39% on N, 28% on O and 24% on C"}]}, "of_the_largest_n3r_over_the_permittivity": {"light_polarised": "at θ = 53° from z and φ = 144° from x", "field": "at θ = 56° from z and φ = 100° from x", "refractive_index": 1.678, "r_pm_per_V": 2.03, "electrons_part_pm_per_V": 0.9, "ions_part_pm_per_V": 1.13, "clamped_permittivity_along_the_field": 4.11, "vibrations_that_give_most": [{"frequency_cm-1": 117, "part_pm_per_V": 0.26, "kinetic_energy": "31% on C, 31% on N and 30% on O"}]}, "r_pm_per_V": {"r63": -1.71, "r52": -1.55, "r41": -1.11, "r22": 0.94, "r43": 0.67, "r32": 0.28, "r12": -0.22, "r61": -0.15}, "electrons_parts_pm_per_V": {"r63": -0.6, "r52": -0.5, "r41": -0.7, "r22": 0.44, "r43": 0.71, "r32": 0.56}, "ions_parts_pm_per_V": {"r63": -1.11, "r52": -1.06, "r41": -0.41, "r22": 0.51, "r43": -0.04, "r32": -0.28}, "refractive_indices_for_light_polarised": {"along b": 1.5, "at θ = 17° from z and φ = 0° from x": 1.663, "at θ = 73° from z and φ = 180° from x": 1.76}}, "ground_state": {"method": "r²SCAN+rVV10", "program": "dft", "energy_above_hull_meV_per_atom": 123, "magnetic_order": "none"}, "notes_on_the_results": {"notes": ["The electrons' response keeps r²SCAN's own gap, which is about 3.8 eV on its k-mesh, though a mesh can miss the band edges. The cell is clamped, as above its acoustic resonances, so the part that a piezoelectric strain adds is left out."]}, "run_times": {"this_property": ["r²SCAN DFPT Raman tensors and χ⁽²⁾ with their ground state (34 atoms, 3×3×3 k-mesh, further k-points of its own for the field's response): 54 s on 16 vCPUs (AMD EPYC).", "r²SCAN+rVV10 finite-difference Γ-point phonons with their ground state (34 atoms, 32 k-points): 14 min on 16 vCPUs (Intel Xeon).", "r²SCAN DFPT permittivity and Born charges with their ground state (34 atoms, 32 k-points, further k-points of its own for the field's response): 17 s on 16 vCPUs (AMD EPYC).", "Together these used 3.9 vCPU-hours."]}}